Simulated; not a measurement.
{"series": "Ions by the loss of X from Sb(NHMe)X2, in the gas", "what_changes": "the ligand X", "about": "These values are gathered from the members' own records, and the series may have further members that aren't given here. A pair of members is compared in the methods that have both. The methods disagree on it if two put it in opposite orders, each by more than any stated margin, and it's otherwise too close to tell if one is within that margin. Signs are counted likewise. A percentage is null where the mean size is within the margin. Agreement between methods doesn't show that they're right.", "quantities": [{"quantity": "the threshold at 0 K of dissociative attachment, with the electron on what is lost, in eV", "methods_and_checks": ["A threshold is the least energy that an electron has to bring for the parts at rest, with no barrier or resonance calculated, and a negative one means that the step gives out energy. Single points in PySCF, in a triple-zeta basis with diffuse functions (quadruple zeta for CCSD(T)), on ωB97X-D3(BJ) structures, with a shared spin–orbit shift and, unless the value is vertical, zero-point energy. A member may never have been made. Each ion has the lowest form that any start reached. Other isomers weren't searched for, and may lie lower. Thresholds of attachment aren't checked against measurements."], "members": [{"member": "e⁻ + SbH2(NHMe) → SbH(NHMe) + H⁻ (X = H)", "ωB97M-V": 1.92, "PBE0-D3(BJ)": 2.01, "r²SCAN-D4": 1.91, "B2GP-PLYP-D3(BJ)": 2.1, "CCSD(T)": 1.99}, {"member": "e⁻ + SbMe2(NHMe) → SbMe(NHMe) + CH3⁻ (X = Me)", "ωB97M-V": 2.4, "PBE0-D3(BJ)": 2.46, "r²SCAN-D4": 2.33, "B2GP-PLYP-D3(BJ)": 2.42, "CCSD(T)": 2.41}, {"member": "e⁻ + SbCl2(NHMe) → SbCl(NHMe) + Cl⁻ (X = Cl)", "ωB97M-V": -0.09, "PBE0-D3(BJ)": -0.03, "r²SCAN-D4": -0.06, "B2GP-PLYP-D3(BJ)": -0.04, "CCSD(T)": -0.02}], "agreement": {"margin": 0.05, "all methods": {"on_each_member's_sign": {"agree": 2, "disagree": 0, "too_close_to_tell": 1}, "on_each_pair's_order": {"agree": 3, "disagree": 0}}, "PBE0-D3(BJ) against ωB97M-V": {"on_each_member's_sign": {"agree": 2, "disagree": 0, "too_close_to_tell": 1}, "on_each_pair's_order": {"agree": 3, "disagree": 0}, "mean_difference": 0.07, "mean_absolute_difference_as_percent_of_the_mean_size": 4.8, "mean_absolute_difference_in_changes_between_members_as_percent_of_their_mean_size": 1.2}, "r²SCAN-D4 against ωB97M-V": {"on_each_member's_sign": {"agree": 3, "disagree": 0}, "on_each_pair's_order": {"agree": 3, "disagree": 0}, "mean_difference": -0.0167, "mean_absolute_difference_as_percent_of_the_mean_size": 2.5, "mean_absolute_difference_in_changes_between_members_as_percent_of_their_mean_size": 4.0}, "B2GP-PLYP-D3(BJ) against ωB97M-V": {"on_each_member's_sign": {"agree": 2, "disagree": 0, "too_close_to_tell": 1}, "on_each_pair's_order": {"agree": 3, "disagree": 0}, "mean_difference": 0.0833, "mean_absolute_difference_as_percent_of_the_mean_size": 5.7, "mean_absolute_difference_in_changes_between_members_as_percent_of_their_mean_size": 6.4}, "CCSD(T) against ωB97M-V": {"on_each_member's_sign": {"agree": 2, "disagree": 0, "too_close_to_tell": 1}, "on_each_pair's_order": {"agree": 3, "disagree": 0}, "mean_difference": 0.05, "mean_absolute_difference_as_percent_of_the_mean_size": 3.4, "mean_absolute_difference_in_changes_between_members_as_percent_of_their_mean_size": 2.4}}}, {"quantity": "the threshold at 0 K of dissociative ionisation, in eV", "methods_and_checks": ["A threshold is the least energy that an electron has to bring for the parts at rest, with no barrier or resonance calculated, and a negative one means that the step gives out energy. Single points in PySCF, in a triple-zeta basis with diffuse functions (quadruple zeta for CCSD(T)), on ωB97X-D3(BJ) structures, with a shared spin–orbit shift and, unless the value is vertical, zero-point energy. A member may never have been made. Each ion has the lowest form that any start reached. Other isomers weren't searched for, and may lie lower. The check that follows covers only the members that are marked as within it. On 16 measured thresholds of dissociative ionisation (of halomethanes, three hydrides and three carbonyls), ωB97M-V is off by a mean of 0.25 eV (2.1%), which passes the limit of 3% that was set beforehand, as do its trends."], "members": [{"member": "e⁻ + SbH2(NHMe) → SbH(NHMe)⁺ + H + 2 e⁻ (X = H)", "ωB97M-V": 9.66, "PBE0-D3(BJ)": 9.57, "r²SCAN-D4": 9.58, "B2GP-PLYP-D3(BJ)": 9.46, "CCSD(T)": 9.57}, {"member": "e⁻ + SbMe2(NHMe) → SbMe(NHMe)⁺ + CH3 + 2 e⁻ (X = Me)", "ωB97M-V": 9.02, "PBE0-D3(BJ)": 8.94, "r²SCAN-D4": 8.77, "B2GP-PLYP-D3(BJ)": 8.85, "CCSD(T)": 8.96}, {"member": "e⁻ + SbCl2(NHMe) → SbCl(NHMe)⁺ + Cl + 2 e⁻ (X = Cl)", "ωB97M-V": 10.55, "PBE0-D3(BJ)": 10.51, "r²SCAN-D4": 10.5, "B2GP-PLYP-D3(BJ)": 10.4, "CCSD(T)": 10.46}], "agreement": {"margin": 0.05, "all methods": {"on_each_member's_sign": {"agree": 3, "disagree": 0}, "on_each_pair's_order": {"agree": 3, "disagree": 0}}, "PBE0-D3(BJ) against ωB97M-V": {"on_each_member's_sign": {"agree": 3, "disagree": 0}, "on_each_pair's_order": {"agree": 3, "disagree": 0}, "mean_difference": -0.07, "mean_absolute_difference_as_percent_of_the_mean_size": 0.7, "mean_absolute_difference_in_changes_between_members_as_percent_of_their_mean_size": 3.3}, "r²SCAN-D4 against ωB97M-V": {"on_each_member's_sign": {"agree": 3, "disagree": 0}, "on_each_pair's_order": {"agree": 3, "disagree": 0}, "mean_difference": -0.127, "mean_absolute_difference_as_percent_of_the_mean_size": 1.3, "mean_absolute_difference_in_changes_between_members_as_percent_of_their_mean_size": 13.1}, "B2GP-PLYP-D3(BJ) against ωB97M-V": {"on_each_member's_sign": {"agree": 3, "disagree": 0}, "on_each_pair's_order": {"agree": 3, "disagree": 0}, "mean_difference": -0.173, "mean_absolute_difference_as_percent_of_the_mean_size": 1.8, "mean_absolute_difference_in_changes_between_members_as_percent_of_their_mean_size": 3.3}, "CCSD(T) against ωB97M-V": {"on_each_member's_sign": {"agree": 3, "disagree": 0}, "on_each_pair's_order": {"agree": 3, "disagree": 0}, "mean_difference": -0.08, "mean_absolute_difference_as_percent_of_the_mean_size": 0.8, "mean_absolute_difference_in_changes_between_members_as_percent_of_their_mean_size": 2.0}}}, {"quantity": "the threshold at 0 K of dissociative attachment, with the electron on what remains, in eV", "methods_and_checks": ["A threshold is the least energy that an electron has to bring for the parts at rest, with no barrier or resonance calculated, and a negative one means that the step gives out energy. Single points in PySCF, in a triple-zeta basis with diffuse functions (quadruple zeta for CCSD(T)), on ωB97X-D3(BJ) structures, with a shared spin–orbit shift and, unless the value is vertical, zero-point energy. A member may never have been made. Each ion has the lowest form that any start reached. Other isomers weren't searched for, and may lie lower. Thresholds of attachment aren't checked against measurements."], "members": [{"member": "e⁻ + SbH2(NHMe) → SbH(NHMe)⁻ + H (X = H)", "ωB97M-V": 1.59, "PBE0-D3(BJ)": 1.55, "r²SCAN-D4": 1.59, "B2GP-PLYP-D3(BJ)": 1.58, "CCSD(T)": 1.57}, {"member": "e⁻ + SbMe2(NHMe) → SbMe(NHMe)⁻ + CH3 (X = Me)", "ωB97M-V": 1.58, "PBE0-D3(BJ)": 1.59, "r²SCAN-D4": 1.44, "B2GP-PLYP-D3(BJ)": 1.56, "CCSD(T)": 1.52}, {"member": "e⁻ + SbCl2(NHMe) → SbCl(NHMe)⁻ + Cl (X = Cl)", "ωB97M-V": 1.96, "PBE0-D3(BJ)": 2.05, "r²SCAN-D4": 2.11, "B2GP-PLYP-D3(BJ)": 2.0, "CCSD(T)": 1.95}], "agreement": {"margin": 0.05, "all methods": {"on_each_member's_sign": {"agree": 3, "disagree": 0}, "on_each_pair's_order": {"agree": 2, "disagree": 0, "too_close_to_tell": 1}}, "PBE0-D3(BJ) against ωB97M-V": {"on_each_member's_sign": {"agree": 3, "disagree": 0}, "on_each_pair's_order": {"agree": 2, "disagree": 0, "too_close_to_tell": 1}, "mean_difference": 0.02, "mean_absolute_difference_as_percent_of_the_mean_size": 2.7, "mean_absolute_difference_in_changes_between_members_as_percent_of_their_mean_size": 34.2}, "r²SCAN-D4 against ωB97M-V": {"on_each_member's_sign": {"agree": 3, "disagree": 0}, "on_each_pair's_order": {"agree": 2, "disagree": 0, "too_close_to_tell": 1}, "mean_difference": 0.00333, "mean_absolute_difference_as_percent_of_the_mean_size": 5.7, "mean_absolute_difference_in_changes_between_members_as_percent_of_their_mean_size": 76.3}, "B2GP-PLYP-D3(BJ) against ωB97M-V": {"on_each_member's_sign": {"agree": 3, "disagree": 0}, "on_each_pair's_order": {"agree": 2, "disagree": 0, "too_close_to_tell": 1}, "mean_difference": 0.00333, "mean_absolute_difference_as_percent_of_the_mean_size": 1.4, "mean_absolute_difference_in_changes_between_members_as_percent_of_their_mean_size": 15.8}, "CCSD(T) against ωB97M-V": {"on_each_member's_sign": {"agree": 3, "disagree": 0}, "on_each_pair's_order": {"agree": 2, "disagree": 0, "too_close_to_tell": 1}, "mean_difference": -0.03, "mean_absolute_difference_as_percent_of_the_mean_size": 1.8, "mean_absolute_difference_in_changes_between_members_as_percent_of_their_mean_size": 13.2}}}]}